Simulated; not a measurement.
{"formula": "C13H11ClCuN3", "space_group": "Cmc2_1", "property": "point defect", "of": {"defect": "O on Cl's site"}, "method": {"name": "HSE06 supercell at one k-point, with the atoms held where r²SCAN+rVV10 left them after a search in PBEsol, and corrected for its size", "program": "VASP 6.6.1, with our DFT code for the band gap and the permittivities, and pydefect 0.10.1 for the correction"}, "notes": ["Charges from +1 to −1 were calculated, in a supercell of 116 atoms whose images lie 11.5 Å apart. There, at one mean-value k-point, away from Γ, VASP relaxed ten defect structures with PBEsol, and then, with r²SCAN+rVV10, the best at each charge that the defect held. A relaxation stops, often at its first step in the second functional, once it is predicted to gain under 4 meV more in the first or 8 meV in the second, and that gain is counted. One that runs out of steps may have up to 50 meV left. The size correction (after Kumagai and Oba) uses a static permittivity of 3.7 to 7.7 by axis.", "Only the nearest neighbours are listed, so longer bonds may be left out.", "The remaining notes are on the crystal's structure and ground state.", "r²SCAN binds monovalent Cu in halides too weakly against divalent Cu and the metal, by 0.3 to 0.5 eV for each Cu atom in our tests against measurement. So it makes the real CuCl, CuBr and CuI unstable, and halides with less Cu too stable.", "r²SCAN+rVV10 puts Cu's and Ag's filled d levels too high, so such a compound's gap is typically 0.6 to 1.1 eV too narrow, and can close."], "caution": "Some of these results are doubtful; see the notes after them.", "values": {"host_band_gap_eV": 2.47, "stable_charges": [0, -1], "further_charges_may_be_stable": true, "transition_levels": [{"charges": "0/-1", "above_valence_band_eV": 2.06, "below_conduction_band_eV": 0.41}]}, "structure": {"cell": {"a": 13.833, "b": 11.519, "c": 7.121}, "sites": [["Cu", "4a", 0, 0.1105, 0.0022], ["C", "4a", 0, 0.4906, 0.2332], ["C", "8b", 0.0852, 0.3202, 0.1176], ["C", "8b", 0.0874, 0.4351, 0.196], ["C", "8b", 0.1724, 0.263, 0.0785], ["C", "8b", 0.1789, 0.4867, 0.2321], ["C", "8b", 0.2371, 0.0699, 0.6915], ["C", "8b", 0.2392, 0.1837, 0.6115], ["N", "4a", 0, 0.2661, 0.0797], ["N", "8b", 0.1537, 0.2384, 0.5751], ["H", "4a", 0, 0.4219, 0.7903], ["H", "8b", 0.0964, 0.1861, 0.5489], ["H", "8b", 0.157, 0.3093, 0.4917], ["H", "8b", 0.1699, 0.1766, 0.0172], ["H", "8b", 0.1676, 0.0297, 0.7197], ["H", "8b", 0.1805, 0.4268, 0.7925], ["Cl", "4a", 0, 0.054, 0.3749]], "relaxed_in": "r²SCAN+rVV10", "starting_structure": "a measured one from the Crystallography Open Database"}, "ground_state": {"method": "r²SCAN+rVV10", "program": "our DFT code", "energy_above_hull_meV_per_atom": 166, "magnetic_order": "none"}, "notes_on_the_results": {"notes": ["VASP then ran HSE06 on two of the defect's structures and on the perfect cell, with the atoms held. Those are the states that were stable in r²SCAN or might become so, and the hybrid hasn't tested any other charge. The valence-band top is the perfect cell's highest level, moved by r²SCAN's step from its k-point to the true top, and the gap of 2.5 eV is HSE06's by our DFT code.", "As the Fermi level rises through the gap, the defect's charge goes from 0 to −1. (0/−1) lies 2.06 eV above the valence-band top and 0.41 eV below the conduction-band bottom. No positive state was found to be stable in the gap.", "Counting from the valence-band top, the study from r²SCAN+rVV10's energies, in the same gap, has (0/−1) at 2.03 eV.", "At a charge of −1, it has 2 H at 1.70 Å and 2 Cu at 1.81 to 1.85 Å, where Cl had 1 Cu at 2.10 Å and 2 H at 2.37 Å, and lies 0.6 Å off the site, and one Cu atom has moved 1.5 Å towards the defect's site. At a charge of 0, with one unpaired electron and 72% of the atoms' spin on two Cu, it has 2 H at 1.79 Å and 2 Cu at 1.81 Å, where Cl had 1 Cu at 2.10 Å and 2 H at 2.37 Å, and lies 0.7 Å off the site, and one Cu atom has moved 1.6 Å towards the defect's site.", "The study in r²SCAN has these doubts, which the hybrid hasn't tested. A second hole may bond this O to a neighbouring anion, and the search began from few such forms, if any. In our runs most acceptors of this kind with so deep a level also had a stable positive charge, so one may have been missed here, with its level.", "HSE06 often makes so wide a gap too narrow, by a few tenths of an eV or, in the widest, by over 2 eV, so levels may lie further from one edge or both than is given, and one just inside the true gap may be missed.", "The remaining notes are on the crystal's structure and ground state.", "Its volume ends 5% smaller than in the measured structure from which it began. The calculation leaves out thermal and zero-point expansion."], "on_the_method": {"known_error": "Only two deep acceptors' levels were checked, which were 0.06 and 0.13 eV deeper than measured."}}, "run_times": {"this_property": ["Our DFT code, r²SCAN single point (58 atoms, 16 k-points): 22 s on 4 vCPUs (AMD EPYC).", "Our DFT code, r²SCAN single point (58 atoms, 64 k-points): 21 s on 16 vCPUs (AMD EPYC).", "Our DFT code, r²SCAN single point with band energies, 2 runs (58 atoms, 16 k-points): 21 s (bands at 23 k-points) and 37 s (bands at 47 k-points) on 16 vCPUs (AMD EPYC).", "Our DFT code, HSE06 single point with band energies (58 atoms, 36 k-points, bands at 3 k-points): 4.4 min on 32 vCPUs (Intel Xeon).", "Our DFT code, r²SCAN single point with band energies (58 atoms, 36 k-points, bands at 4 k-points): 17 s on 16 vCPUs (Intel Xeon).", "Our DFT code, r²SCAN DFPT Γ-point phonons, permittivity and Born charges with their ground state (58 atoms, 32 k-points, further k-points of its own for the field's response): 3.2 min on 16 vCPUs (Intel Xeon).", "pydefect, finite-size charge corrections, 11 runs: 1 to 4 s each on 4 vCPUs, summing to 24 s.", "Its runs, timed or not, include those on the perfect crystal, and the semilocal search for the defect's structures."]}}